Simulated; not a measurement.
{"formula": "AgCuIn10S16", "space_group": "P-4m2", "property": "electric field gradients and quadrupole couplings", "method": {"name": "r²SCAN", "program": "dft", "known_error": "In our tests on 74 crystals, 83 quadrupole couplings of various elements lay typically 10% from the measured ones, and within 25% four times in five, though small ones can be far off."}, "notes": ["The gradients are for atoms at rest. Vzz is the tensor's principal value of largest size. A coupling is the size of eQVzz/h, for the isotope's tabulated quadrupole moment Q (Stone, IAEA, INDC(NDS)-0833, 2021). A site's number counts its element's sites in the structure's order.", "Spin–orbit coupling is left out, which can move the gradients at and beside In. In our tests it moved some heavy elements' by next to nothing, and Bi's in Bi₂Se₃ by over half.", "The remaining notes are on the crystal's structure and ground state.", "r²SCAN puts Cu's and Ag's filled d levels too high, so such a compound's gap is typically 0.6 to 1.1 eV too narrow, and can close."], "values": {"sites": {"Ag": {"Vzz_1e21_V_per_m2": -1.15, "asymmetry": 0.0}, "Cu": {"Vzz_1e21_V_per_m2": 0.51, "asymmetry": 0.0, "Vzz_axis": "along c", "isotope": "63Cu", "quadrupole_coupling_size_MHz": 2.71, "highest_NQR_line_MHz": 1.35}, "In1": {"Vzz_1e21_V_per_m2": 0.24, "asymmetry": 0.32, "isotope": "115In", "quadrupole_coupling_size_MHz": 4.54, "highest_NQR_line_MHz": 0.751}, "In2": {"Vzz_1e21_V_per_m2": -2.28, "asymmetry": 0.68, "isotope": "115In", "quadrupole_coupling_size_MHz": 42.6, "highest_NQR_line_MHz": 6.82}, "In3": {"Vzz_1e21_V_per_m2": 2.31, "asymmetry": 0.18, "isotope": "115In", "quadrupole_coupling_size_MHz": 43.2, "highest_NQR_line_MHz": 7.18}, "S1": {"Vzz_1e21_V_per_m2": 8.03, "asymmetry": 0.08, "isotope": "33S", "quadrupole_coupling_size_MHz": 13.5, "highest_NQR_line_MHz": 6.75}, "S2": {"Vzz_1e21_V_per_m2": -1.16, "asymmetry": 0.12, "isotope": "33S", "quadrupole_coupling_size_MHz": 1.94, "highest_NQR_line_MHz": 0.975}, "S3": {"Vzz_1e21_V_per_m2": 1.45, "asymmetry": 0.64, "isotope": "33S", "quadrupole_coupling_size_MHz": 2.43, "highest_NQR_line_MHz": 1.29}, "S4": {"Vzz_1e21_V_per_m2": 7.7, "asymmetry": 0.07, "isotope": "33S", "quadrupole_coupling_size_MHz": 12.9, "highest_NQR_line_MHz": 6.47}}}, "structure": {"cell": {"a": 7.633, "c": 10.828}, "sites": [["Ag", "1a", 0, 0, 0], ["Cu", "1c", 0.5, 0.5, 0.5], ["In", "2g", 0, 0.5, 0.2504], ["In", "4j", 0.2663, 0, 0.3746], ["In", "4k", 0.2423, 0.5, 0.863], ["S", "4j", 0.2311, 0, 0.6173], ["S", "4j", 0.2658, 0, 0.1373], ["S", "4k", 0.2483, 0.5, 0.623], ["S", "4k", 0.2661, 0.5, 0.1144]], "relaxed_in": "r²SCAN", "starting_structure": "a calculated one from the Materials Project"}, "ground_state": {"method": "r²SCAN", "program": "dft", "energy_above_hull_meV_per_atom": 0, "magnetic_order": "none"}, "notes_on_the_results": {"notes": ["By Löwdin's projections, Cu's d orbitals hold 9.79 electrons, and dxy + dx²−y² − (dxz + dyz)/2 − dz² is 0.00, with z along the axis of Vzz. These counts move charge from anions to cations, so they compare only between sites with like neighbours, and to about 0.03 electron. A positive imbalance makes Vzz more positive, but uneven p orbitals, which aren't counted, often outweigh it."]}, "run_times": {"this_property": ["r²SCAN single point with electric field gradients (28 atoms, 64 k-points): 53 s on 4 vCPUs (AMD EPYC).", "r²SCAN single point (28 atoms, 64 k-points): 72 s on 4 vCPUs (AMD EPYC).", "Together these used 8.3 vCPU-minutes."]}}